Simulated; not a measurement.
{"formula": "Sr2InAlS5", "space_group": "Cmc2_1", "property": "piezoelectric response", "method": {"name": "r²SCAN, from the Berry phases and stresses of strained cells, the Born charges and the vibrations at Γ, at 0 K", "program": "dft", "known_error": "In our tests of r²SCAN on three crystals like wurtzite, d₃₃ was 2 to 20% from the measured one, and a soft crystal's coefficients, or those whose electrons' and atoms' parts largely cancel, can be much further off."}, "notes": ["The coefficients are the independent ones of one domain, in Voigt's notation, with x along a and y in the plane of a and b. e is for a held strain, and d for a free crystal. Both change sign in the inverted crystal.", "The remaining notes are on the crystal's structure and ground state.", "The gap in r²SCAN is typically 20 to 30% too narrow, by our tests."], "caution": "Some of these results are doubtful; see the notes after them.", "values": {"largest_longitudinal_e_C_per_m2": 0.26, "largest_longitudinal_d_pC_per_N": null, "largest_shear_d_pC_per_N": null, "size_of_hydrostatic_d_pC_per_N": 5.7, "largest_longitudinal_g_mV_m_per_N": null, "largest_thickness_coupling_k2_percent": 0.6, "largest_shear_thickness_coupling_k2_percent": null, "largest_clamped_film_e31f_C_per_m2": 0.68, "largest_harvesting_figure_GPa": 3.5, "e_C_per_m2": {"e15": 0.06, "e24": 0.06, "e31": -0.14, "e32": 0.6, "e33": -0.06}, "d_pC_per_N": null, "elastic_constants_GPa": {"C11": 120, "C12": 39.7, "C13": 27.5, "C22": 53.3, "C23": 48.8, "C33": 64.7, "C44": 25.2, "C55": 36.4, "C66": 32.5}}, "structure": {"cell": {"a": 3.877, "b": 17.774, "c": 12.196}, "sites": [["Sr", "4a", 0, 0.1128, 0], ["Sr", "4a", 0, 0.1242, 0.3657], ["In", "4a", 0, 0.2164, 0.6502], ["Al", "4a", 0, 0.4386, 0.2406], ["S", "4a", 0, 0.0476, 0.6396], ["S", "4a", 0, 0.2865, 0.0078], ["S", "4a", 0, 0.3161, 0.2968], ["S", "4a", 0, 0.3557, 0.6791], ["S", "4a", 0, 0.4984, 0.3992]], "relaxed_in": "r²SCAN", "starting_structure": "a calculated one from the Alexandria database"}, "ground_state": {"method": "r²SCAN", "program": "dft", "energy_above_hull_meV_per_atom": 23, "magnetic_order": "none"}, "notes_on_the_results": {"notes": ["Strain coefficients, for a free crystal, as calculated but too unsure to count: d₁₅ = 1.7, d₂₄ = 2.3, d₃₁ = −9.9, d₃₂ = 50.5 and d₃₃ = −34.9 pC/N.", "The longitudinal e is largest in size along (x, y, z) = (0.00, 0.83, 0.55), at +0.26 C/m². Of that, −0.14 comes from the electrons with the atoms held, and +0.40 from the atoms' shifts.", "A plate's most nearly longitudinal thickness vibration has a coupling k² of up to 0.6%, with the plate's normal along (x, y, z) = (0.00, 0.84, 0.54). Along it, the static permittivity with the cell held is 15.4, and the stiffness against stretching is 73 GPa. A shear thickness vibration's k² is too unsure to count as a result, since a small error in the forces would change it by more than a quarter.", "In a film that its substrate holds in the plane, the transverse coefficient e₃₁,f, which is the charge on its faces for a stretch in the plane, is up to 0.68 C/m² in size, with the film's normal along (x, y, z) = (0.00, 0.41, 0.91). With that normal, e₃₁,f is +0.68 C/m² for a stretch along (x, y, z) = (0.00, 0.91, −0.41), against −0.18 for one across that. Of the +0.68, −0.07 comes from the electrons with the atoms held, and +0.75 from the atoms' shifts, to which the vibration at 49 cm⁻¹ (40% In, 32% S and 22% Sr, by kinetic energy) gives +0.61. The harvesting figure e₃₁,f²/ε is up to 3.5 GPa, with the normal along (x, y, z) = (0.00, 0.38, 0.93), where the film's relative permittivity is 15.0.", "The strain coefficients d are too unsure to count one by one, since together they would change by more than a quarter with C₁₁, C₂₂, … C₆₆ each 1 GPa stiffer and the vibrations stiffer by their likely error. Most of that change comes from the vibrations, the lowest of which is at 49 cm⁻¹. So stiffened, the largest longitudinal d would be 21.5 pC/N, a plate's largest voltage coefficient g would be 150 mV m/N and the largest shear coefficient would be 42.4 pC/N. The hydrostatic coefficient, which is the polarisation that an equal pressure on all sides gives, is less sensitive, and is 5.7 pC/N in size. The least principal strain coefficient for a field along the polar axis is too unsure to count as a result, since a small error in the forces would change it by more than a quarter.", "Those oversensitive figures came out as follows: the shear k² 8.1%, the largest longitudinal d 34.9 pC/N, a plate's largest g 216.6 mV m/N, the largest shear coefficient 66.2 pC/N and the least principal strain coefficient −34.9 pC/N."]}, "run_times": {"this_property": ["r²SCAN DFPT Γ-point phonons, permittivity and Born charges with their ground state (18 atoms, 40 k-points, further k-points of its own for the field's response): 1.7 min on 16 vCPUs (Intel Xeon).", "r²SCAN single point with Berry-phase polarisation (18 atoms, 98 k-points): 59 s on 4 vCPUs (Intel Xeon).", "r²SCAN single point with Berry-phase polarisation, 6 runs (18 atoms, 98 k-points): 20 to 42 s each on 16 vCPUs (Intel Xeon), summing to 2.5 min.", "Together these used 71 vCPU-minutes."]}}